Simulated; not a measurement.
{"formula": "Sc3AuGa5", "space_group": "P-62m", "property": "surface energy and work function", "of": {"face": "(0 0 0 1)", "terminations": ["Sc3Au, with 5 Ga at 2.06 Å beneath it as cut", "5 Ga, with Sc3Au at 2.06 Å beneath it as cut"]}, "method": {"name": "r²SCAN on a slab", "program": "dft", "known_error": "In our r²SCAN tests, work functions were 0.2 eV too low on average and up to 0.7 (37 faces of 16 crystals), and five elements' mean surface energies within 21% of measurement; compounds' are untested."}, "notes": ["The surface stress is rough: in our test on one face of a metal, it went from 0.8 to 1.9 N/m with the mesh and the thickness.", "The cut breaks 38.7 Sc–Ga (2.87 to 3.22 Å) and 7.7 Au–Ga (2.67 Å) bonds per nm², for the two new faces together.", "The slab's two sides differ, so its energy and stress are their means, and any pair of numbers is in the order of the terminations.", "The slab is bare and stoichiometric. A learned potential (PET-OMat) chose its cut and starting positions, from which r²SCAN relaxed it, with its middle held. A reconstruction may have been missed, and no other thickness was tried.", "The values leave out spin–orbit coupling."], "structure": {"cell": {"a": 6.688, "c": 4.119}, "sites": [["Sc", "3f", 0.4234, 0, 0], ["Au", "1a", 0, 0, 0], ["Ga", "2d", "1/3", "2/3", 0.5], ["Ga", "3g", 0.7459, 0, 0.5]], "relaxed_in": "r²SCAN", "starting_structure": "a guess, made by putting other elements into another crystal's structure, and relaxing or resizing it with learned potentials", "slab": {"atoms": 27, "thickness_A": 12.4, "surface_cell": {"a": 6.69, "b": 6.69, "gamma": 120.0}}}, "values": {"mean_surface_energy_J_per_m2": 1.65, "work_function_eV": [4.01, 4.63], "mean_tensile_surface_stress_averaged_over_directions_N_per_m": 2.0, "outer_atoms_move_out_from_slab_middle_A": [{"Sc": -0.08, "Au": 0.07}, {"Ga": 0.07}]}, "ground_state": {"method": "r²SCAN", "program": "dft", "energy_above_hull_meV_per_atom": 7, "magnetic_order": "none"}, "run_times": {"this_property": ["The learned potential PET-OMat, first guess at the structure, which DFT may not use (9 atoms): 8 s on 4 vCPUs (AMD EPYC).", "The learned potential PET-OMat, screening and relaxations of candidate slabs, 3 runs (at most 112 atoms): from 20 s (1 face) to 6.4 min (11 faces) on 16 vCPUs (AMD EPYC), summing to 7.5 min.", "r²SCAN relaxation in a fixed cell, 5 runs (cell with vacuum): from 18 s (27 atoms, 36 k-points, 4 steps) to 1.9 min (54 atoms, 27 k-points, 5 steps) on 16 vCPUs, summing to 5.0 min.", "r²SCAN single point, 6 runs: from 43 s (27 atoms, 81 k-points, cell with vacuum) to 2.4 min (54 atoms, 70 k-points, cell with vacuum) on 16 vCPUs, summing to 7.7 min.", "r²SCAN single point, 3 runs (9 atoms): from 31 s (1,296 k-points) to 1.8 min (1,512 k-points) on 4 vCPUs (AMD EPYC), summing to 3.7 min.", "Together these used 5.6 vCPU-hours.", "These runs were for 5 cuts of its faces together."]}}